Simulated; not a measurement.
{"formula": "Cu6IrO8Cl", "space_group": "Fm-3m", "property": "Mössbauer parameters", "of": {"nucleus": "193Ir"}, "method": {"name": "r²SCAN", "program": "dft", "known_error": "These runs use the DFT code's usual PAW data, as the ground state did."}, "notes": ["The hyperfine field rests on the calculated magnetic order, leaves out its orbital and dipolar parts, which can be as large, and isn't given as a value. It has hardly been tested at this nucleus, and may be several times off.", "Spin–orbit coupling is left out, which can move the gradients at and beside Ir. In our tests it moved some heavy elements' by next to nothing, and Bi's in Bi₂Se₃ by over half.", "The gradients are those of the magnetic state, whose order, uneven filling of the orbitals or slight distortion can give a site a gradient or an asymmetry that the structure's symmetry forbids.", "The remaining notes are on the crystal's structure and ground state.", "In our tests on ten oxides and oxychlorides of divalent Cu, the gap in r²SCAN with a U missed measured ones by 0.4 eV on average, and was from 1.0 too narrow to 0.4 too wide.", "r²SCAN+U can choose the wrong magnetic order, or give one to a crystal that really has none.", "Where Cu is beyond divalent, the gap and the moments can be false: r²SCAN with a U gave both to LaCuO₃, whose films are paramagnetic metals (Wang et al., arXiv:2504.07369, 2025)."], "caution": "The crystal's structure or ground state is in some doubt; see the notes after the results.", "values": {"sites": {"Ir": {"isomer_shift_mm_per_s": -1.19, "quadrupole_splitting_mm_per_s": 0.2, "Vzz_1e21_V_per_m2": 1.32, "asymmetry": 0, "Vzz_axis": "along ⟨100⟩", "contact_hyperfine_field_T": null}}}, "structure": {"cell": {"a": 9.062}, "sites": [["Cu", "24d", 0, 0.25, 0.25], ["Ir", "4a", 0, 0, 0], ["O", "32f", 0.1347, 0.1347, 0.1347], ["Cl", "4b", 0.5, 0.5, 0.5]], "relaxed_in": "r²SCAN+U (U = 3 eV on Cu)", "starting_structure": "a calculated one, made by putting other elements into a structure from the Materials Project or the Crystallography Open Database and relaxing it with the learned potential PET-OMat"}, "ground_state": {"method": "r²SCAN+U", "program": "dft", "energy_above_hull_meV_per_atom": 0, "magnetic_order": "antiferromagnetic"}, "notes_on_the_results": {"notes": ["The parameters are for atoms at rest. Velocities are for the γ ray of 73 keV. They are calculated without the U, on the structure and in the magnetic order that r²SCAN+U gave. The splitting has the sign of eQVzz, for the ground level's tabulated quadrupole moment Q of +751 mb (Stone, IAEA, INDC(NDS)-0833, 2021).", "At Ir the calculation gives a contact hyperfine field of zero.", "By Löwdin's projections in the DFT code, Ir's d orbitals hold 6.87 electrons, and dxy + dx²−y² − (dxz + dyz)/2 − dz² is +0.02, with z along the axis of Vzz. These counts move charge from anions to cations, so they compare only between sites with like neighbours, and to about 0.03 electron. A positive imbalance makes Vzz more positive, but uneven p orbitals, which aren't counted, often outweigh it.", "The isomer shift is against Ir metal, from the density at the nucleus by a straight line that is fitted to the measured shifts of 7 sites. So few sites make the known error itself unsure, and five of them are complex ions, which we calculated in salts of our own choice.", "The structure's symmetry would allow no gradient at Ir, but the magnetic order, or a distortion too slight to be shown, breaks that symmetry.", "The remaining notes are on the crystal's structure and ground state.", "In rougher runs, whose k-points may differ, another magnetic order lies only 0.8 meV per Cu above the one that is given, and has a gap in r²SCAN+U that is about 0.5 eV narrower.", "In its magnetic order, a distortion shifts atoms by up to 0.04 Å, which is averaged out in the structure that is given.", "The electrons with a U may settle in several states, and this is the lowest that a search found in this cell."]}, "run_times": {"this_property": ["r²SCAN single point with electric field gradients (32 atoms, 96 k-points, spin-polarised): 6.6 min on 4 vCPUs (Intel Xeon).", "r²SCAN single point (32 atoms, 36 k-points, spin-polarised): 5.0 min on 4 vCPUs (Intel Xeon).", "r²SCAN single point, 2 runs (32 atoms, 96 k-points, spin-polarised): 2.1 to 2.2 min each on 16 vCPUs (Intel Xeon).", "Together these used 1.9 vCPU-hours."]}}